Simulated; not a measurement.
{"formula": "Li2Pd4HgGe", "space_group": "R-3m", "property": "band gap", "method": {"name": "HSE06, without phonons or spin–orbit coupling", "program": "dft", "known_error": "In our tests HSE06 closed several narrow gaps, of up to 0.3 eV, and an optical one of 0.75 eV. A zero can also be false where the real crystal has a lower symmetry."}, "values": {"band_gap_eV": 0.0, "band_gap_with_spin_orbit_eV": null}, "structure": {"cell": {"a": 4.342, "c": 21.616}, "sites": [["Li", "6c", 0, 0, 0.2537], ["Pd", "6c", 0, 0, 0.1319], ["Pd", "6c", 0, 0, 0.3862], ["Hg", "3a", 0, 0, 0], ["Ge", "3b", 0, 0, 0.5]], "relaxed_in": "r²SCAN", "starting_structure": "a guess, made by putting other elements into another crystal's structure, and relaxing or resizing it with learned potentials"}, "ground_state": {"method": "r²SCAN", "program": "dft", "energy_above_hull_meV_per_atom": 0, "band_gap_eV": 0.0, "band_gap_with_spin_orbit_eV": 0.0, "magnetic_order": "none"}, "notes_on_the_results": {"notes": ["HSE06 with spin–orbit coupling wasn't run, since so plain a metal would have no gap with it either."]}, "run_times": {"this_property": ["HSE06 single point with band energies (8 atoms, 108 k-points, bands at 4 k-points): 30 s on 16 vCPUs (Intel Xeon)."]}}